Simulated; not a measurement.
{"formula": "AlF3", "space_group": "P4/mbm", "property": "surface energy and band edges", "of": {"face": "(1 0 0)", "termination": "F, with AlF at 1.62 Å, F at 2.50 Å, F at 3.19 Å, F at 3.35 Å, AlF at 4.09 Å, AlF3 at 4.97 Å, F at 5.74 Å, AlF at 5.85 Å, F at 6.59 Å, F at 6.76 Å and AlF at 7.37 Å beneath it as cut"}, "method": {"name": "r²SCAN on a slab", "program": "dft"}, "notes": ["The cut isn't flat, but goes round some atoms.", "The cut breaks 9.7 Al–F (1.81 Å) bonds per nm², for the two new faces together.", "The slab is bare and stoichiometric. A learned potential (PET-OMat) chose its cut and starting positions, from which r²SCAN relaxed it.", "The remaining notes are on the crystal's structure and ground state.", "The gap of a halide in r²SCAN is typically 25 to 35% too narrow, by our tests."], "caution": "Some of these results are doubtful; see the notes after them.", "structure": {"cell": {"a": 11.488, "c": 3.597}, "sites": [["Al", "2c", 0, 0.5, 0.5], ["Al", "8j", 0.0759, 0.208, 0.5], ["F", "2d", 0, 0.5, 0], ["F", "4h", 0.2845, 0.7845, 0.5], ["F", "8i", 0.0773, 0.2085, 0], ["F", "8j", 0.0002, 0.3446, 0.5], ["F", "8j", 0.0671, 0.8588, 0.5]], "relaxed_in": "r²SCAN", "starting_structure": "a calculated one from the Materials Project", "slab": {"atoms": 40, "thickness_A": 11.5, "surface_cell": {"a": 3.6, "b": 11.49, "gamma": 90.0}}}, "values": {"surface_energy_J_per_m2": null, "ionisation_energy_eV": null, "electron_affinity_eV": null}, "ground_state": {"method": "r²SCAN", "program": "dft", "energy_above_hull_meV_per_atom": 15, "magnetic_order": "none"}, "notes_on_the_results": {"notes": ["More than 3.5 Å below the face, neighbouring atoms move 0.5 Å against each other as the slab relaxes, so it may no longer be a piece of this crystal. So its figures are unreliable, and none is given as a value.", "The remaining notes are on the crystal's structure and ground state.", "The crystal lies 15 meV per atom above another structure of this formula, a measured one (COD 1000467) in space group R-3c."], "on_the_method": {"known_error": "None applies, since it gives no value."}}, "run_times": {"this_property": ["The learned potential PET-OMat, first guess at the structure, which DFT may not use (40 atoms): 9 s on 4 vCPUs (AMD EPYC).", "The learned potential PET-OMat, screening and relaxations of candidate slabs, 5 runs: from 1.8 min to 6.6 min (both of those: at most 128 atoms, 1 face) on 16 vCPUs, summing to 23 min.", "r²SCAN relaxation in a fixed cell, 6 runs (cell with vacuum): from 22 s (80 atoms, 5 k-points, 7 steps) to 4.4 min (200 atoms, 11 k-points, 9 steps) on 16 vCPUs (AMD EPYC), summing to 8.6 min.", "r²SCAN single point, 5 runs (40 atoms): from 16 s (30 k-points) to 46 s (12 k-points, cell with vacuum) on 4 vCPUs (AMD EPYC), summing to 2.4 min.", "r²SCAN single point, 12 runs: from 10 s (80 atoms, 4 k-points, cell with vacuum) to 24 min (200 atoms, 32 k-points, cell with vacuum) on 16 vCPUs (AMD EPYC), summing to 49 min.", "r²SCAN single point with band energies, 2 runs (cell with vacuum): 1.9 min (120 atoms, 12 k-points, bands at 23 k-points) and 8.7 min (200 atoms, 32 k-points, bands at 16 k-points) on 16 vCPUs (AMD EPYC).", "r²SCAN single point with band energies, 2 runs (40 atoms, bands at 1 k-point): 16 s (12 k-points) and 21 s (20 k-points) on 4 vCPUs (AMD EPYC).", "HSE06 single point with band energies (40 atoms, 12 k-points, bands at 1 k-point): 18 s on 16 vCPUs (AMD EPYC).", "HSE06 single point, 2 runs (cell with vacuum): 67 s (80 atoms, 4 k-points) and 8.0 min (120 atoms, 6 k-points) on 16 vCPUs (AMD EPYC).", "Together these used 27 vCPU-hours.", "These runs were for 5 cuts of its faces together."]}}